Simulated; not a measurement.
{"formula": "Mg6NiCoO8", "space_group": "P4/mmm", "property": "a calculation that gave no result", "of": {"calculation": "magnetocrystalline anisotropy", "settings": {"functional": "r2SCAN", "self-consistent": false}}, "method": {"name": "magnetocrystalline anisotropy, for the crystal as relaxed in r²SCAN+U (U = 2.4 eV on Ni and 2.3 eV on Co)", "program": "dft"}, "notes": ["The remaining notes are on the crystal's structure and ground state.", "In our tests on oxides, the gap in r²SCAN with a U missed measured ones by 0.5 eV on average, and was about as often too wide as too narrow.", "r²SCAN+U can choose the wrong magnetic order, or give one to a crystal that really has none."], "structure": {"cell": {"a": 4.206, "c": 8.416}, "sites": [["Mg", "1a", 0, 0, 0], ["Mg", "1b", 0, 0, 0.5], ["Mg", "4i", 0, 0.5, 0.2488], ["Ni", "1c", 0.5, 0.5, 0], ["Co", "1d", 0.5, 0.5, 0.5], ["O", "2e", 0, 0.5, 0.5], ["O", "2f", 0, 0.5, 0], ["O", "2g", 0, 0, 0.2501], ["O", "2h", 0.5, 0.5, 0.2476]], "relaxed_in": "r²SCAN+U (U = 2.4 eV on Ni and 2.3 eV on Co)", "starting_structure": "a calculated one from the Materials Project"}, "ground_state": {"method": "r²SCAN+U", "program": "dft", "energy_above_hull_meV_per_atom": 0, "magnetic_order": "antiferromagnetic"}, "notes_on_the_results": {"notes": ["The anisotropy is not settled, since the spins' response to spin–orbit coupling comes out unstable. An unstable response may be the method's fault, or the calculated collinear order may be no minimum."]}, "run_times": {"this_calculation": ["r²SCAN single point with force-theorem magnetic anisotropy, stopped by an error, 3 runs (32 atoms, 36 k-points, spin-polarised): 32 s to 6.0 min each on 16 vCPUs, summing to 7.0 min."]}}